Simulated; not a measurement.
{"formula": "C12H10Cl2HgN2O4", "space_group": "P-1", "property": "electronic permittivity and Born charges", "method": {"name": "HSE06 perturbation theory, with the ions held, on the structure from r²SCAN+rVV10", "program": "dft", "known_error": "In our tests of HSE06 on 19 crystals without moments, the electronic permittivity was typically 2% from the measured one, and at worst 35% too low, but no tested crystal was molecular or hydrogen-bonded."}, "notes": ["The indices and the reflectance, at normal incidence, hold well below the gap and above the vibrations, and the polarisability is by Clausius and Mossotti's relation. A single permittivity is a mean over directions, and the single index and the reflectance follow from the mean electronic permittivity. The principal indices are listed lowest first, and the birefringence is their spread.", "Tensors have x along a and y in the plane of a and b, and a Born tensor is that of the atom at its site's listed position, with a row for each direction of the field. An element's sites are numbered in the structure's order.", "The structure's stability wasn't tested in HSE06.", "The values leave out spin–orbit coupling.", "The remaining notes are on the crystal's structure and ground state.", "The gap in r²SCAN+rVV10 is typically 20 to 30% too narrow, by our tests."], "structure": {"cell": {"a": 3.726, "b": 6.483, "c": 14.311, "alpha": 98.81, "beta": 96.02, "gamma": 96.58}, "sites": [["N", "2i", 0.063, 0.22, 0.1547], ["H", "2i", 0.0647, 0.5219, 0.4089], ["H", "2i", 0.1355, 0.5282, 0.8958], ["H", "2i", 0.1411, 0.3217, 0.7345], ["H", "2i", 0.2606, -0.0189, 0.2154], ["H", "2i", 0.388, 0.1484, 0.536], ["Hg", "1a", 0, 0, 0], ["C", "2i", 0.0641, 0.4381, 0.3373], ["C", "2i", 0.0455, 0.5891, 0.8322], ["C", "2i", 0.0484, 0.475, 0.7417], ["C", "2i", 0.1728, 0.1354, 0.2299], ["C", "2i", 0.1786, 0.2391, 0.3228], ["C", "2i", 0.3113, 0.1338, 0.4012], ["O", "2i", 0.2777, 0.2293, 0.4871], ["O", "2i", 0.4463, 0.9683, 0.386], ["Cl", "2i", 0.4667, 0.7672, 0.0681]], "relaxed_in": "r²SCAN+rVV10", "starting_structure": "a measured one from the Crystallography Open Database"}, "values": {"electronic_permittivity": 3.0, "refractive_index": 1.73, "principal_refractive_indices": [1.566, 1.744, 1.87], "birefringence": 0.304, "reflectance_below_the_gap": 0.072, "electronic_polarisability_Å3_per_formula_unit": 32.1, "electronic_permittivity_tensor": [[2.68, -0.36, 0.08], [-0.36, 3.02, -0.22], [0.08, -0.22, 3.29]], "born_charges_e": [{"site": "N", "mean": -0.76, "tensor": [[-0.59, 0.17, -0.05], [0.18, -0.81, -0.05], [-0.06, -0.1, -0.9]]}, {"site": "H1", "mean": 0.16, "tensor": [[0.17, -0.01, 0], [0, 0.17, -0.01], [-0.01, 0, 0.13]]}, {"site": "H2", "mean": 0.22, "tensor": [[0.2, -0.05, 0.05], [-0.05, 0.28, 0.03], [0.05, -0.06, 0.19]]}, {"site": "H3", "mean": 0.12, "tensor": [[0.15, 0.06, 0.02], [0.09, 0.08, -0.04], [0.01, -0.01, 0.13]]}, {"site": "H4", "mean": 0.19, "tensor": [[0.16, -0.04, -0.07], [0, 0.16, 0.04], [-0.06, 0.1, 0.26]]}, {"site": "H5", "mean": 1.0, "tensor": [[0.58, -0.35, 0.42], [-0.37, 1.0, -0.72], [0.55, -0.9, 1.43]]}, {"site": "Hg", "mean": 2.61, "tensor": [[2.95, -0.04, -0.04], [-0.06, 2.19, 0.06], [-0.04, 0.19, 2.68]]}, {"site": "C1", "mean": 0.24, "tensor": [[0.07, -0.18, -0.01], [-0.2, 0.33, -0.01], [0.19, -0.33, 0.31]]}, {"site": "C2", "mean": 0.29, "tensor": [[0.15, -0.05, 0.07], [-0.06, 0.32, -0.36], [-0.19, 0.26, 0.4]]}, {"site": "C3", "mean": -0.28, "tensor": [[-0.09, -0.08, -0.14], [-0.08, 0.04, 0.34], [0.02, -0.04, -0.81]]}, {"site": "C4", "mean": 0.2, "tensor": [[0.12, -0.02, 0.02], [0, 0.1, 0.06], [0.08, -0.15, 0.39]]}, {"site": "C5", "mean": -0.55, "tensor": [[-0.21, 0.3, -0.11], [0.3, -0.59, 0.14], [-0.26, 0.52, -0.86]]}, {"site": "C6", "mean": 2.06, "tensor": [[1.1, -0.94, 0.02], [-0.93, 1.92, -0.41], [0.1, -0.58, 3.15]]}, {"site": "O1", "mean": -1.44, "tensor": [[-0.66, 0.31, -0.03], [0.34, -0.94, 0.25], [-0.09, 0.32, -2.74]]}, {"site": "O2", "mean": -1.47, "tensor": [[-1.05, 0.85, -0.19], [0.81, -1.92, 0.41], [-0.3, 0.63, -1.43]]}, {"site": "Cl", "mean": -1.27, "tensor": [[-1.58, 0.05, 0], [0.02, -1.25, 0.28], [-0.01, 0.24, -0.99]]}]}, "ground_state": {"method": "r²SCAN+rVV10", "program": "dft", "energy_above_hull_meV_per_atom": 214, "magnetic_order": "none"}, "notes_on_the_results": {"notes": ["The remaining notes are on the crystal's structure and ground state.", "Its volume ends 7% smaller than in the measured structure from which it began. The calculation leaves out thermal and zero-point expansion."]}, "run_times": {"this_property": ["HSE06 single point (31 atoms, 18 k-points): 13 s on 16 vCPUs (AMD EPYC).", "HSE06 DFPT permittivity and Born charges with their ground state (31 atoms, 18 k-points, further k-points of its own for the field's response): 2.3 min on 32 vCPUs (Intel Xeon).", "Together these used 76 vCPU-minutes."]}}